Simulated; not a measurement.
{"formula": "PbZnUO5", "space_group": "C2/c", "property": "refractive index and optical absorption", "method": {"name": "r²SCAN by independent particles, moved to HSE06's gap, without excitons, local fields, phonons or spin–orbit coupling", "program": "dft", "known_error": "In our tests on 54 crystals with direct gaps over 1.2 eV, it missed the refractive index measured below the gap by 3% on average, while Abbe numbers were about a quarter too high, and absorption near the edge was often only half the measured."}, "notes": ["With an empty 5f shell, the real absorption can begin far under HSE06's gap. UO₃'s begins about 1 eV under it (Wei et al., Chem. Sci. 16, 6744, 2025), and uranyl salts absorb from 2.5 eV (Skrodzki et al., Sci. Rep. 8, 11629, 2018), though our HSE06 gives UO₂F₂ a gap of 5.0 eV. If p, d or f levels of Pb and uranium form a band edge, spin–orbit coupling mixes them, which can brighten a weak or forbidden transition, though not one that parity forbids, and can shrink the spread between polarisations. r²SCAN misplaces the f levels of uranium, so the transitions from or to them are unreliable.", "The onsets share the error of HSE06's gap. In our three tests on gaps that end in an empty f level, HSE06 without spin–orbit coupling lay 0 to 1.1 eV above the measured optical gap.", "Coordinates of k are in the reciprocal axes of the conventional cell.", "The remaining notes are on the crystal's structure and ground state.", "Where empty 5f levels set the gap, that in r²SCAN can be far narrower than a hybrid functional's, and we haven't tested it against measurement.", "With spin–orbit coupling a gap in r²SCAN is usually too narrow, so it needn't be nearer the real one than the gap without."], "caution": "Some of these results are doubtful; see the notes after them.", "structure": {"cell": {"a": 7.132, "b": 9.689, "c": 8.042, "beta": 115.28}, "sites": [["Pb", "4e", 0, 0.3236, 0.25], ["Zn", "4e", 0, 0.6896, 0.25], ["U", "4a", 0, 0, 0], ["O", "4e", 0, 0.0773, 0.25], ["O", "8f", 0.1028, 0.1999, 0.6044], ["O", "8f", 0.2052, 0.4424, 0.9132]], "relaxed_in": "r²SCAN", "starting_structure": "a calculated one from the Alexandria database"}, "values": {"refractive_index_at_long_wavelengths": 2.12, "electronic_permittivity": 4.47, "refractive_index_at_589_nm": 2.18, "refractive_index_at_589_nm_by_polarisation": {"at 10° from c": 2.1, "along b": 2.19, "nearly perpendicular to the bc plane": 2.25}, "birefringence_at_long_wavelengths": 0.138, "birefringence_at_589_nm": 0.143, "abbe_number": 23, "onset_of_direct_absorption_at_1_per_μm_eV": 3.97, "onset_above_band_gap_eV": 0.36, "onset_of_direct_absorption_at_10_per_μm_eV": 4.49, "direct_absorption_at_589_nm_per_μm": 0, "efficiency_of_an_ideal_solar_cell_0.5_μm_thick_by_direct_absorption_percent": 0.4}, "ground_state": {"method": "r²SCAN", "program": "dft", "energy_above_hull_meV_per_atom": 47, "magnetic_order": "none"}, "notes_on_the_results": {"notes": ["Every transition is moved up by 1.41 eV, which makes the least direct gap 3.61 eV, as in HSE06. That is also its band gap.", "The transition across r²SCAN's least direct gap, at the zone-boundary point k = (0.5, 0.5, −0.5), is forbidden or nearly so: its Kane energy 2|p|²/m is under 0.01 eV. No transition at that point up to 3.0 eV higher has a mean Kane energy of 1 eV.", "Direct absorption that is under 1 per μm, but can still matter in a thick piece, begins at the least direct gap of 3.61 eV.", "Some polarisation reaches 1 per μm at 3.65 eV, and at 4.13 eV all of them do, a spread of 0.48 eV. The first polarisation lies along c and the last nearly perpendicular to the bc plane, 80° apart. In between, the strongest absorption falls back to 0.70 per μm, at 3.80 eV.", "Up to 11 eV, the mean ε₂, smoothed by 0.1 eV, has peaks of 5.8 at 7.2 eV, 6.3 at 8.0 eV and 3.5 at 10.3 eV.", "Spin–orbit coupling, which is left out, narrows the least direct gap by 0.20 eV, and may move the onsets by as much."]}, "run_times": {"this_property": ["HSE06 single point with band energies (16 atoms, 45 k-points, bands at 5 k-points): 2.4 min on 16 vCPUs (Intel Xeon).", "r²SCAN single point with independent-particle optics (16 atoms, 63 k-points, 147 bands, k·p interpolation between the k-points): 79 s on 4 vCPUs (Intel Xeon).", "r²SCAN single point with independent-particle optics (16 atoms, 63 k-points, 1 k-point for the optics, 48 empty bands): 32 s on 4 vCPUs (Intel Xeon).", "Together these used 46 vCPU-minutes."]}}